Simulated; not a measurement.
{"formula": "AuAsO4", "space_group": "C2/c", "property": "surface energy and band edges", "of": {"face": "(0 2 1)", "termination": "O, with half a plane of Au at 0.09 Å and As at 0.41 Å beneath it as cut"}, "method": {"name": "r²SCAN on a slab, with HSE06 for the band edges that are marked so", "program": "dft", "known_error": "In our tests on ten faces, ionisation energies were on average 0.4 eV off in HSE06 and 0.8 in r²SCAN, and up to 1.1 and 1.7 too low (MgO), and seven faces' affinities 0.3 and 0.4 eV off on average, and up to 0.9 and 1.2; the surface energy is untested."}, "notes": ["The band edges given are the crystal's own.", "Broken As–O bonds may be left dangling, and a face that rebonds can have a far lower energy and other band edges.", "The surface stress is rough: in our test on one face of a metal, it went from 0.8 to 1.9 N/m with the mesh and the thickness.", "The cut isn't flat, but goes round some atoms.", "The slab is bare and stoichiometric. A learned potential (PET-OMat) chose its cut and starting positions, from which r²SCAN relaxed it, with its middle held. A reconstruction may have been missed.", "The values leave out spin–orbit coupling.", "The remaining notes are on the crystal's structure and ground state.", "In our tests on compounds of Rh, Ir, Pd, Pt or Au with oxygen or a halogen, the gap in r²SCAN was typically 30 to 50% narrower than HSE06's, which may itself be too wide."], "caution": "Some of these results are doubtful; see the notes after them.", "values": {"surface_energy_J_per_m2": 0.96, "ionisation_energy_eV": 8.2, "electron_affinity_eV": 5.84, "ionisation_energy_hse06_eV": 9.09, "electron_affinity_hse06_eV": 5.37, "work_function_eV": 7.92, "gap_at_face_eV": 0.0, "tensile_surface_stress_averaged_over_directions_N_per_m": 0.1, "outer_atoms_move_out_from_slab_middle_A": {"O": {"least": 0.55, "greatest": 0.98}}}, "structure": {"cell": {"a": 8.031, "b": 5.879, "c": 7.849, "beta": 96.33}, "sites": [["Au", "4c", 0.25, 0.25, 0], ["As", "4e", 0, 0.0658, 0.25], ["O", "8f", 0.0212, 0.2291, 0.0743], ["O", "8f", 0.1808, 0.0861, 0.7826]], "relaxed_in": "r²SCAN", "starting_structure": "a calculated one from the Materials Project", "slab": {"atoms": 144, "thickness_A": 16.5, "surface_cell": {"a": 8.91, "b": 15.37, "gamma": 77.9}}}, "ground_state": {"method": "r²SCAN", "program": "dft", "energy_above_hull_meV_per_atom": 0, "magnetic_order": "none"}, "notes_on_the_results": {"notes": ["Relaxing forms new As–O bonds of 1.73 Å in place of severed ones.", "It moves O atoms by up to 1.6 Å, so the values are of a face that has rearranged, and may no longer end as it was cut.", "The face has states of its own at the Fermi level. Moments or a larger reconstruction could open a gap and lower the energy.", "HSE06 was run on a mesh that is coarse for a slab with no gap, so its band edges are less sure.", "The cut breaks 3.0 As–O (1.70 Å) and 3.0 Au–O (1.98 to 1.99 Å) bonds per nm², for the two new faces together.", "Another cut of this face, which the learned potential puts about as low or lower, wasn't calculated to the end or failed a check."]}, "run_times": {"this_property": ["The learned potential PET-OMat, first guess at the structure, which DFT may not use (12 atoms): 11 s on 4 vCPUs (AMD EPYC).", "The learned potential PET-OMat, screening and relaxations of candidate slabs, 3 runs (at most 128 atoms): from 2.0 min (1 face) to 13 min (14 faces) on 16 vCPUs, summing to 18 min.", "r²SCAN relaxation in a fixed cell, 7 runs (cell with vacuum): from 19 s (36 atoms, 8 k-points, 5 steps) to 10 min (144 atoms, 15 k-points, 10 steps) on 16 vCPUs (AMD EPYC), summing to 19 min.", "r²SCAN single point, 13 runs: from 15 s (36 atoms, 6 k-points, cell with vacuum) to 5.3 min (72 atoms, 49 k-points, cell with vacuum) on 16 vCPUs (AMD EPYC), summing to 20 min.", "r²SCAN single point, 3 runs (12 atoms): from 8 s (72 k-points) to 11 s (81 k-points) on 4 vCPUs (AMD EPYC), summing to 30 s.", "r²SCAN single point with band energies, 3 runs (cell with vacuum): from 55 s (60 atoms, 15 k-points, bands at 29 k-points) to 9.0 min (144 atoms, 28 k-points, bands at 17 k-points) on 16 vCPUs (AMD EPYC), summing to 11 min.", "r²SCAN single point with band energies (12 atoms, 48 k-points, bands at 1 k-point): 8 s on 4 vCPUs (AMD EPYC).", "HSE06 single point with band energies (12 atoms, 48 k-points, bands at 3 k-points): 28 s on 16 vCPUs (AMD EPYC).", "HSE06 single point, 2 runs (6 k-points, cell with vacuum): 11 min (36 atoms) and 22 min (48 atoms) on 16 vCPUs (AMD EPYC).", "HSE06 single point (96 atoms, 6 k-points, cell with vacuum): 2.6 h on 32 vCPUs (AMD EPYC).", "Together these used 110 vCPU-hours.", "These runs were for 4 cuts of its faces together."]}}